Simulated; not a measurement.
{"series": "Wet etching by H₂O₂, as an oxidant, with 3 further water molecules: SiH–GeH₃, with SiH₃ or GeH₃ on the centre", "what_changes": "the number of GeH₃ groups on the centre", "about": "These values are gathered from the members' own records, and the series may have further members that aren't given here. A pair of members is compared in the methods that have both. The methods disagree on it if two put it in opposite orders, each by more than any stated margin, and it's otherwise too close to tell if one is within that margin. Signs are counted likewise. A percentage is null where the mean size is within the margin. Agreement between methods doesn't show that they're right.", "quantities": [{"quantity": "the free-energy barrier at 25 °C, in kJ/mol, as the largest rise from the separate reactants, their complex or an intermediate", "methods_and_checks": ["Each cluster is a free molecule, whose name gives the bond that breaks after a dash, or as atoms 1 and 2 of its SMILES, and one step's rate isn't a film's etch rate. The functionals' values are def2-TZVPD single points by PySCF 2.15.1, in SMD water unless another continuum is named, on B3LYP-D4's structures, which a learned potential proposed, and with B3LYP-D4's vibrations. Any CCSD(T) is Psi4 1.11's DLPNO, with MP2's correction to the basis limit and ωB97M-V's solvation. The separate reactants are the cluster alone, and the etchant with its waters, each at 1 mol/L but for water, which is pure. Every method's barrier is along the path whose top is the lowest found by ωB97M-V, though it may start from a minimum beside that path, and every method's highest free energy is on that same path, which needn't be the lowest by the other methods. These calculations missed their check against measurements. ωB97M-V's barriers are 13 kJ/mol (17%) off on average for molecules in water, and order 49 of 53 clearly different pairs rightly, but its differences are about as far off as the measured ones are large. Against films' etch rates it's 27 kJ/mol (30%) off for Si, Ge and their compounds, and 44 (54%) too low for metals' oxides. It orders only 24 of 35 clear pairs of films rightly, and wrongly makes nitride faster than silica in dilute HF, and Ge slower than Si in H₂O₂.", "In our oxidations by peroxides, ωB97M-V is on average 14 kJ/mol (about 12% of the barrier) above CCSD(T) at 100 highest saddles whose O–O is over 1.7 Å, by up to 49, but on average level with it at 292 shorter ones. So a barrier with a long O–O is probably too high, and its choice between two mechanisms with unlike O–O lengths is unreliable.", "The products' complex is the lowest oxidised form that was found, which may lie further steps beyond the last saddle."], "members": [{"member": "SiH(SiH₃)₂–GeH₃", "note": "Oxidation in several steps.", "ωB97M-V": 137.7, "PBE0-D3(BJ)": 122.9, "r²SCAN-D4": 95.7, "LC-ωPBE-D3(BJ)": 155.3, "ωB97M-V in C-PCM": 144.6}, {"member": "SiH(GeH₃)(SiH₃)–GeH₃", "note": "Oxidation in several steps.", "ωB97M-V": 139.8, "PBE0-D3(BJ)": 123.6, "r²SCAN-D4": 97.2, "LC-ωPBE-D3(BJ)": 158.2, "ωB97M-V in C-PCM": 148.5}, {"member": "SiH(GeH₃)₂–GeH₃", "note": "Oxidation in one step.", "ωB97M-V": 146.0, "PBE0-D3(BJ)": 125.5, "r²SCAN-D4": 87.8, "LC-ωPBE-D3(BJ)": 171.6, "ωB97M-V in C-PCM": 154.7}], "agreement": {"margin": 4.0, "all methods": {"on_each_member's_sign": {"agree": 3, "disagree": 0}, "on_each_pair's_order": {"agree": 0, "disagree": 2, "too_close_to_tell": 1}}, "PBE0-D3(BJ) against ωB97M-V": {"on_each_member's_sign": {"agree": 3, "disagree": 0}, "on_each_pair's_order": {"agree": 0, "disagree": 0, "too_close_to_tell": 3}, "mean_difference": -17.2, "mean_absolute_difference_as_percent_of_the_mean_size": 12.2, "mean_absolute_difference_in_changes_between_members_as_percent_of_their_mean_size": 68.7}, "r²SCAN-D4 against ωB97M-V": {"on_each_member's_sign": {"agree": 3, "disagree": 0}, "on_each_pair's_order": {"agree": 0, "disagree": 2, "too_close_to_tell": 1}, "mean_difference": -47.6, "mean_absolute_difference_as_percent_of_the_mean_size": 33.7, "mean_absolute_difference_in_changes_between_members_as_percent_of_their_mean_size": 195.2}, "LC-ωPBE-D3(BJ) against ωB97M-V": {"on_each_member's_sign": {"agree": 3, "disagree": 0}, "on_each_pair's_order": {"agree": 2, "disagree": 0, "too_close_to_tell": 1}, "mean_difference": 20.5, "mean_absolute_difference_as_percent_of_the_mean_size": 14.5, "mean_absolute_difference_in_changes_between_members_as_percent_of_their_mean_size": 96.4}, "ωB97M-V in C-PCM against ωB97M-V": {"on_each_member's_sign": {"agree": 3, "disagree": 0}, "on_each_pair's_order": {"agree": 2, "disagree": 0, "too_close_to_tell": 1}, "mean_difference": 8.1, "mean_absolute_difference_as_percent_of_the_mean_size": 5.7, "mean_absolute_difference_in_changes_between_members_as_percent_of_their_mean_size": 21.7}}}, {"quantity": "the path's highest free energy above the separate reactants at 25 °C, in kJ/mol", "methods_and_checks": ["Each cluster is a free molecule, whose name gives the bond that breaks after a dash, or as atoms 1 and 2 of its SMILES, and one step's rate isn't a film's etch rate. The functionals' values are def2-TZVPD single points by PySCF 2.15.1, in SMD water unless another continuum is named, on B3LYP-D4's structures, which a learned potential proposed, and with B3LYP-D4's vibrations. Any CCSD(T) is Psi4 1.11's DLPNO, with MP2's correction to the basis limit and ωB97M-V's solvation. The separate reactants are the cluster alone, and the etchant with its waters, each at 1 mol/L but for water, which is pure. Every method's barrier is along the path whose top is the lowest found by ωB97M-V, though it may start from a minimum beside that path, and every method's highest free energy is on that same path, which needn't be the lowest by the other methods. These calculations missed their check against measurements. ωB97M-V's barriers are 13 kJ/mol (17%) off on average for molecules in water, and order 49 of 53 clearly different pairs rightly, but its differences are about as far off as the measured ones are large. Against films' etch rates it's 27 kJ/mol (30%) off for Si, Ge and their compounds, and 44 (54%) too low for metals' oxides. It orders only 24 of 35 clear pairs of films rightly, and wrongly makes nitride faster than silica in dilute HF, and Ge slower than Si in H₂O₂.", "In our oxidations by peroxides, ωB97M-V is on average 14 kJ/mol (about 12% of the barrier) above CCSD(T) at 100 highest saddles whose O–O is over 1.7 Å, by up to 49, but on average level with it at 292 shorter ones. So a barrier with a long O–O is probably too high, and its choice between two mechanisms with unlike O–O lengths is unreliable.", "The products' complex is the lowest oxidised form that was found, which may lie further steps beyond the last saddle."], "members": [{"member": "SiH(SiH₃)₂–GeH₃", "ωB97M-V": 137.7, "PBE0-D3(BJ)": 122.9, "r²SCAN-D4": 95.7, "LC-ωPBE-D3(BJ)": 155.3, "ωB97M-V in C-PCM": 144.6}, {"member": "SiH(GeH₃)(SiH₃)–GeH₃", "ωB97M-V": 139.8, "PBE0-D3(BJ)": 123.6, "r²SCAN-D4": 97.2, "LC-ωPBE-D3(BJ)": 158.2, "ωB97M-V in C-PCM": 148.5}, {"member": "SiH(GeH₃)₂–GeH₃", "ωB97M-V": 146.0, "PBE0-D3(BJ)": 125.5, "r²SCAN-D4": 87.8, "LC-ωPBE-D3(BJ)": 171.6, "ωB97M-V in C-PCM": 154.7}], "agreement": {"margin": 4.0, "all methods": {"on_each_member's_sign": {"agree": 3, "disagree": 0}, "on_each_pair's_order": {"agree": 0, "disagree": 2, "too_close_to_tell": 1}}, "PBE0-D3(BJ) against ωB97M-V": {"on_each_member's_sign": {"agree": 3, "disagree": 0}, "on_each_pair's_order": {"agree": 0, "disagree": 0, "too_close_to_tell": 3}, "mean_difference": -17.2, "mean_absolute_difference_as_percent_of_the_mean_size": 12.2, "mean_absolute_difference_in_changes_between_members_as_percent_of_their_mean_size": 68.7}, "r²SCAN-D4 against ωB97M-V": {"on_each_member's_sign": {"agree": 3, "disagree": 0}, "on_each_pair's_order": {"agree": 0, "disagree": 2, "too_close_to_tell": 1}, "mean_difference": -47.6, "mean_absolute_difference_as_percent_of_the_mean_size": 33.7, "mean_absolute_difference_in_changes_between_members_as_percent_of_their_mean_size": 195.2}, "LC-ωPBE-D3(BJ) against ωB97M-V": {"on_each_member's_sign": {"agree": 3, "disagree": 0}, "on_each_pair's_order": {"agree": 2, "disagree": 0, "too_close_to_tell": 1}, "mean_difference": 20.5, "mean_absolute_difference_as_percent_of_the_mean_size": 14.5, "mean_absolute_difference_in_changes_between_members_as_percent_of_their_mean_size": 96.4}, "ωB97M-V in C-PCM against ωB97M-V": {"on_each_member's_sign": {"agree": 3, "disagree": 0}, "on_each_pair's_order": {"agree": 2, "disagree": 0, "too_close_to_tell": 1}, "mean_difference": 8.1, "mean_absolute_difference_as_percent_of_the_mean_size": 5.7, "mean_absolute_difference_in_changes_between_members_as_percent_of_their_mean_size": 21.7}}}, {"quantity": "the free energy of the whole reaction with the neutral reagent, between separate molecules with no explicit water at 25 °C, in kJ/mol", "methods_and_checks": ["Each cluster is a free molecule, whose name gives the bond that breaks after a dash, or as atoms 1 and 2 of its SMILES, and one step's rate isn't a film's etch rate. The functionals' values are def2-TZVPD single points by PySCF 2.15.1, in SMD water unless another continuum is named, on B3LYP-D4's structures, which a learned potential proposed, and with B3LYP-D4's vibrations. Any CCSD(T) is Psi4 1.11's DLPNO, with MP2's correction to the basis limit and ωB97M-V's solvation. The separate reactants are the cluster alone, and the etchant with its waters, each at 1 mol/L but for water, which is pure.", "Against eight measured equilibria, ωB97M-V's net reactions are 28 kJ/mol (109%) too favourable for the four in which HF replaces a borate's OH, and 6 (47%) off on average for the rest."], "members": [{"member": "SiH(SiH₃)₂–GeH₃", "ωB97M-V": -403.6, "PBE0-D3(BJ)": -382.7, "r²SCAN-D4": -393.0, "LC-ωPBE-D3(BJ)": -397.6, "CCSD(T)": -408.9, "ωB97M-V in C-PCM": -400.2}, {"member": "SiH(GeH₃)(SiH₃)–GeH₃", "ωB97M-V": -406.2, "PBE0-D3(BJ)": -385.0, "r²SCAN-D4": -395.7, "LC-ωPBE-D3(BJ)": -400.0, "CCSD(T)": -412.1, "ωB97M-V in C-PCM": -403.2}, {"member": "SiH(GeH₃)₂–GeH₃", "ωB97M-V": -408.1, "PBE0-D3(BJ)": -386.6, "r²SCAN-D4": -397.8, "LC-ωPBE-D3(BJ)": -401.7, "CCSD(T)": -414.5, "ωB97M-V in C-PCM": -405.4}], "agreement": {"margin": 4.0, "all methods": {"on_each_member's_sign": {"agree": 3, "disagree": 0}, "on_each_pair's_order": {"agree": 0, "disagree": 0, "too_close_to_tell": 3}}, "PBE0-D3(BJ) against ωB97M-V": {"on_each_member's_sign": {"agree": 3, "disagree": 0}, "on_each_pair's_order": {"agree": 0, "disagree": 0, "too_close_to_tell": 3}, "mean_difference": 21.2, "mean_absolute_difference_as_percent_of_the_mean_size": 5.2, "mean_absolute_difference_in_changes_between_members_as_percent_of_their_mean_size": null}, "r²SCAN-D4 against ωB97M-V": {"on_each_member's_sign": {"agree": 3, "disagree": 0}, "on_each_pair's_order": {"agree": 1, "disagree": 0, "too_close_to_tell": 2}, "mean_difference": 10.5, "mean_absolute_difference_as_percent_of_the_mean_size": 2.6, "mean_absolute_difference_in_changes_between_members_as_percent_of_their_mean_size": null}, "LC-ωPBE-D3(BJ) against ωB97M-V": {"on_each_member's_sign": {"agree": 3, "disagree": 0}, "on_each_pair's_order": {"agree": 1, "disagree": 0, "too_close_to_tell": 2}, "mean_difference": 6.2, "mean_absolute_difference_as_percent_of_the_mean_size": 1.5, "mean_absolute_difference_in_changes_between_members_as_percent_of_their_mean_size": null}, "CCSD(T) against ωB97M-V": {"on_each_member's_sign": {"agree": 3, "disagree": 0}, "on_each_pair's_order": {"agree": 1, "disagree": 0, "too_close_to_tell": 2}, "mean_difference": -5.87, "mean_absolute_difference_as_percent_of_the_mean_size": 1.4, "mean_absolute_difference_in_changes_between_members_as_percent_of_their_mean_size": null}, "ωB97M-V in C-PCM against ωB97M-V": {"on_each_member's_sign": {"agree": 3, "disagree": 0}, "on_each_pair's_order": {"agree": 1, "disagree": 0, "too_close_to_tell": 2}, "mean_difference": 3.03, "mean_absolute_difference_as_percent_of_the_mean_size": 0.7, "mean_absolute_difference_in_changes_between_members_as_percent_of_their_mean_size": null}}}]}